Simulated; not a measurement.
{"material": "amorphous SiO₂/largely crystalline HfO₂ with an oxide layer of 50% Dy and 50% Ra, at 3.6×10¹⁴ cations/cm²", "family": "thinner and thicker dipole layers between amorphous silica and largely crystalline hafnia", "design": {"dopant": "Ra", "codopant": "Dy", "share": 50, "cations": 4}, "added_cations_1e14_per_cm2": {"Dy": 1.81, "Ra": 1.81}, "method": "Learned potentials made this structure. NEP89 quenched the two films, and PET-MAD relaxed them, and then, with every mass set to 25 u, melted the middle of the stack at 5000 K, held it at 3200 K for 4.5 ps, cooled it to 1400 K in 9 ps and then to 100 K, and relaxed it. r²SCAN in our DFT code at 500 eV (PAW, Γ point, dipole correction) then relaxed it for up to 12 steps, towards 0.12 eV/Å. Atoms tagged 0 stayed where the potentials put them, and those tagged 2 moved as one body. The undoped stacks' and crystalline oxides' values were calculated beforehand in our DFT code, with the same PAW files. A threshold shift is the vacuum step of a blank, which is the same stack with a layer of HfO₂, less this stack's. The learned potential is poor for open 4f shells, so it melted Y in place of Dy, and only the DFT relaxation tells the two apart. There Dy is trivalent, with its 4f electrons held in the core, so their levels are left out of the gap. The blank's layer has as many cations as this one. What HSE06 adds to the blank is taken from a blank with eight. No cell was tested for whether bonds still join the silica to the hafnia.", "check_against_measurements": "At this dose the method failed its check. With La, Al and Y, mean shifts from the blank were 0.165 V off, where predicting no shift gives 0.166, though the three came out in the measured order. From the stack with no layer, which wasn't the check's zero, they were 0.05 V off. The measured values were interpolated or scaled from other doses, and the other elements and quantities are unchecked at this one. Measured with Dy alone, in other stacks: about −0.25 V from a 1 nm cap, of which an unknown share reached the interface (Van Elshocht et al., Journal of Vacuum Science and Technology B 27, 209, 2009). No measured shift was compared for Ra.", "limits": "There is no silicon channel, gate metal or fixed charge, and the layer was put at the interface by hand. The potentials have no explicit long-range electrostatics. PET-MAD's energies favour large dipoles more than r²SCAN's do, so it probably exaggerates differences between layers. The slab's free faces can set its gap. The melt's height is fixed by an assumed volume for each oxide, which the added thickness mostly repeats.", "note": "This is one small glass. Its step scatters from glass to glass by 0.6 to 1.2 V, depending on the layer, so only the mean of many is a prediction. A state's shares are as our DFT code divides it among the atoms, and another division would give other shares.", "caution": "Some of these results are doubtful; see the notes after them.", "zero_of_the_shifts": "The blank only adds HfO₂ to HfO₂, which should shift nothing, yet its vacuum step lies 0.21 ± 0.05 V from that of the stack with no layer, for an unknown cause. So the zero of these shifts is unsure by about that much, and those from the blank were mostly more negative than the measured ones.", "threshold_shift_of_all_cells_V": {"mean": -0.518, "standard_error": 0.079, "cells": 128, "mean_from_the_stack_with_no_layer": -0.305}, "r2SCAN": {"vacuum_step_hafnia_less_silica_eV": -0.547, "slab_gap_eV": 4.31, "highest_filled_state_shares": {"O": 0.95, "Si": 0.0, "Hf": 0.04, "Dy": 0.01, "Ra": 0.0}, "lowest_empty_state_shares": {"O": 0.41, "Si": 0.0, "Hf": 0.57, "Dy": 0.02, "Ra": 0.0}, "threshold_shift_V": -1.185, "largest_force_left_eV_per_angstrom": 0.094, "dopants": {"Dy": {"effective_coordination_number": 5.42, "oxygen_bond_angstrom": 2.278, "share_of_its_oxygens_on_Si": 0.17, "share_of_its_oxygens_on_Hf": 0.83}, "Ra": {"effective_coordination_number": 7.02, "oxygen_bond_angstrom": 2.881, "share_of_its_oxygens_on_Si": 0.44, "share_of_its_oxygens_on_Hf": 0.69}}, "Si_O_Si_bridges": 44, "oxygens_on_one_Si": 8, "O_O_bonds": 0}, "structure_from_the_learned_potentials": {"cell_angstrom": [10.5, 10.5, 28.0], "elements": "O O O O Si O O Si Si Si O O Si O O O O Si Si O O O O O Si Si O Si O O O O O Si Si Si O Si Si Si Si O O O O O O Si O O O O O O O O O O Si Si Si O O Si O O Si O O O Si O O O O O Hf O O Hf O O O O Hf O O O O O O O Hf O Hf O Hf O O Hf O O Hf Hf Hf Hf O Hf Hf O O Hf O O Hf O O O O O O Hf Hf O Hf O O O O O Hf Hf Hf O O Hf O Hf O O Hf O O O Dy O Ra Ra Dy O O O O", "tags": "101101000001100010010001011001010111111110001101100101011110111010010001211112222122122111112211122211121112211212122121211121121212222212211222111111111", "positions_angstrom": [[3.118, 7.906, 9.489], [8.428, 9.501, 7.401], [1.176, 2.321, 9.643], [3.212, 4.13, 14.903], [6.46, 1.243, 5.924], [7.462, 7.204, 12.279], [7.334, 5.438, 5.641], [0.918, 10.482, 6.438], [5.293, 10.36, 8.169], [8.407, 6.592, 6.1], [3.147, 2.494, 6.007], [0.47, 2.56, 16.755], [6.847, 8.238, 11.184], [2.041, 4.934, 5.978], [6.105, 4.55, 7.891], [6.341, 0.931, 7.517], [4.9, 10.145, 9.715], [0.314, 2.493, 8.251], [7.405, 8.448, 8.096], [1.971, 10.339, 9.699], [0.814, 1.424, 7.161], [8.409, 8.034, 5.269], [5.873, 8.886, 7.708], [3.19, 1.676, 11.114], [0.693, 5.272, 6.845], [6.897, 0.825, 11.888], [5.535, 1.712, 12.124], [3.574, 0.929, 6.052], [9.287, 2.164, 8.644], [5.152, 2.812, 9.808], [3.861, 0.274, 7.528], [7.775, 1.235, 13.175], [2.281, 0.068, 5.54], [0.648, 9.515, 9.234], [3.039, 5.521, 15.622], [3.564, 5.419, 11.137], [3.878, 3.981, 11.872], [1.769, 6.913, 9.407], [9.097, 1.355, 10.065], [2.523, 7.104, 13.349], [2.514, 10.102, 12.834], [7.872, 6.982, 7.592], [10.147, 10.115, 5.49], [5.003, 0.852, 5.254], [6.801, 9.69, 12.004], [0.61, 8.009, 9.863], [0.218, 3.897, 7.51], [4.47, 2.586, 11.271], [3.009, 0.508, 14.046], [9.927, 5.966, 6.074], [1.153, 6.205, 8.073], [5.339, 7.866, 10.791], [7.592, 0.254, 5.264], [3.609, 9.53, 11.781], [3.555, 4.084, 8.018], [7.532, 1.092, 10.41], [3.595, 6.631, 12.214], [4.692, 5.377, 9.963], [1.787, 1.152, 10.616], [6.264, 4.364, 6.259], [4.124, 8.854, 10.398], [9.906, 10.411, 9.834], [2.114, 5.66, 10.394], [4.898, 4.13, 8.932], [9.656, 2.109, 11.394], [6.743, 2.852, 5.81], [3.355, 4.049, 6.392], [1.276, 0.421, 12.04], [0.94, 9.397, 7.642], [4.732, 4.597, 5.704], [8.635, 9.6, 5.791], [7.612, 8.44, 9.742], [4.538, 9.522, 20.93], [6.76, 9.755, 17.422], [1.213, 6.187, 13.205], [6.046, 7.423, 18.028], [7.562, 6.3, 14.156], [7.306, 0.776, 22.69], [2.009, 9.52, 20.724], [0.766, 2.522, 22.312], [7.306, 7.778, 22.702], [1.452, 5.61, 16.13], [7.306, 4.271, 22.696], [4.863, 4.276, 22.739], [2.098, 9.444, 18.512], [4.863, 7.77, 22.741], [4.542, 2.524, 20.925], [8.796, 7.743, 19.015], [9.091, 1.264, 18.886], [7.155, 7.949, 15.189], [8.661, 4.121, 19.104], [0.686, 3.423, 13.781], [6.011, 2.523, 22.319], [9.785, 9.522, 20.933], [9.426, 2.529, 13.364], [0.684, 4.881, 18.637], [4.24, 2.428, 18.433], [4.864, 0.775, 22.741], [7.257, 6.031, 20.741], [6.01, 9.522, 22.322], [1.906, 8.641, 13.326], [3.522, 7.794, 19.175], [7.426, 2.379, 18.48], [0.761, 6.023, 22.315], [0.18, 5.238, 14.548], [9.674, 0.883, 16.695], [9.302, 9.461, 16.256], [3.423, 7.772, 21.21], [6.006, 6.023, 22.322], [6.17, 5.36, 15.231], [3.248, 4.136, 19.092], [8.67, 7.774, 21.223], [8.76, 4.39, 13.912], [7.256, 9.524, 20.737], [7.946, 8.23, 17.064], [4.54, 6.024, 20.922], [10.118, 4.276, 22.743], [7.9, 1.89, 16.612], [2.06, 7.776, 22.688], [3.17, 0.813, 19.182], [9.786, 6.026, 20.929], [9.466, 5.911, 18.613], [5.293, 9.214, 18.635], [3.848, 9.549, 17.379], [3.426, 4.274, 21.207], [5.919, 3.792, 18.036], [0.803, 0.224, 17.851], [2.013, 2.525, 20.724], [3.738, 2.018, 16.633], [2.06, 4.269, 22.681], [2.338, 6.067, 18.518], [3.428, 0.773, 21.207], [8.674, 4.275, 21.222], [10.119, 0.774, 22.742], [9.789, 2.526, 20.929], [0.765, 9.52, 22.314], [1.105, 7.628, 18.255], [8.676, 0.774, 21.219], [2.059, 0.77, 22.678], [3.87, 5.791, 17.026], [6.013, 5.59, 17.143], [2.01, 6.029, 20.728], [10.117, 7.771, 22.746], [7.262, 2.528, 20.735], [2.059, 2.297, 15.186], [9.44, 6.792, 14.626], [5.518, 0.408, 15.357], [9.533, 9.235, 13.53], [0.583, 2.614, 18.891], [3.306, 6.878, 14.74], [10.11, 1.126, 14.659], [8.159, 6.016, 17.089], [5.817, 1.174, 18.743]]}, "structure_after_r2SCAN": {"cell_angstrom": [10.5, 10.5, 28.0], "elements": "O O O O Si O O Si Si Si O O Si O O O O Si Si O O O O O Si Si O Si O O O O O Si Si Si O Si Si Si Si O O O O O O Si O O O O O O O O O O Si Si Si O O Si O O Si O O O Si O O O O O Hf O O Hf O O O O Hf O O O O O O O Hf O Hf O Hf O O Hf O O Hf Hf Hf Hf O Hf Hf O O Hf O O Hf O O O O O O Hf Hf O Hf O O O O O Hf Hf Hf O O Hf O Hf O O Hf O O O Dy O Ra Ra Dy O O O O", "tags": "101101000001100010010001011001010111111110001101100101011110111010010001211112222122122111112211122211121112211212122121211121121212222212211222111111111", "positions_angstrom": [[3.12, 7.901, 9.409], [8.428, 9.501, 7.401], [1.182, 2.329, 9.631], [3.156, 4.023, 14.697], [6.46, 1.243, 5.924], [7.449, 7.089, 12.167], [7.334, 5.438, 5.641], [0.918, 10.482, 6.438], [5.293, 10.36, 8.169], [8.407, 6.592, 6.1], [3.147, 2.494, 6.007], [0.399, 2.455, 16.599], [6.823, 8.169, 11.14], [2.041, 4.934, 5.978], [6.105, 4.55, 7.891], [6.341, 0.931, 7.517], [4.896, 10.142, 9.707], [0.314, 2.493, 8.251], [7.405, 8.448, 8.096], [1.964, 10.358, 9.664], [0.814, 1.424, 7.161], [8.409, 8.034, 5.269], [5.873, 8.886, 7.708], [3.17, 1.682, 11.112], [0.693, 5.272, 6.845], [6.883, 0.734, 11.838], [5.534, 1.638, 12.07], [3.574, 0.929, 6.052], [9.287, 2.164, 8.644], [5.146, 2.795, 9.781], [3.861, 0.274, 7.528], [7.773, 1.115, 13.117], [2.281, 0.068, 5.54], [0.657, 9.504, 9.23], [3.016, 5.377, 15.478], [3.58, 5.398, 11.123], [3.934, 3.969, 11.85], [1.784, 6.904, 9.397], [9.075, 1.301, 10.024], [2.474, 7.047, 13.293], [2.478, 10.035, 12.779], [7.872, 6.982, 7.592], [10.147, 10.115, 5.49], [5.003, 0.852, 5.254], [6.766, 9.606, 11.965], [0.634, 8.001, 9.867], [0.218, 3.897, 7.51], [4.478, 2.551, 11.251], [3.006, 0.428, 13.974], [9.927, 5.966, 6.074], [1.153, 6.205, 8.073], [5.322, 7.822, 10.712], [7.592, 0.254, 5.264], [3.567, 9.475, 11.717], [3.555, 4.084, 8.018], [7.513, 1.012, 10.357], [3.587, 6.623, 12.176], [4.71, 5.378, 9.95], [1.773, 1.152, 10.609], [6.264, 4.364, 6.259], [4.118, 8.827, 10.348], [9.881, 10.367, 9.777], [2.139, 5.638, 10.36], [4.898, 4.13, 8.932], [9.647, 2.044, 11.339], [6.743, 2.852, 5.81], [3.355, 4.049, 6.392], [1.256, 0.378, 12.0], [0.94, 9.397, 7.642], [4.732, 4.597, 5.704], [8.635, 9.6, 5.791], [7.616, 8.422, 9.723], [4.492, 9.338, 20.74], [6.708, 9.579, 17.25], [1.186, 6.112, 13.106], [5.998, 7.25, 17.843], [7.534, 6.129, 14.03], [7.26, 0.592, 22.5], [1.962, 9.336, 20.534], [0.72, 2.338, 22.122], [7.26, 7.594, 22.512], [1.436, 5.453, 16.016], [7.26, 4.087, 22.506], [4.817, 4.092, 22.549], [2.06, 9.281, 18.306], [4.817, 7.586, 22.551], [4.496, 2.34, 20.735], [8.75, 7.568, 18.834], [9.047, 1.089, 18.701], [7.117, 7.785, 15.027], [8.664, 3.927, 18.911], [0.67, 3.31, 13.636], [5.965, 2.339, 22.129], [9.739, 9.338, 20.743], [9.423, 2.397, 13.307], [0.645, 4.722, 18.474], [4.205, 2.272, 18.277], [4.818, 0.591, 22.551], [7.211, 5.847, 20.551], [5.964, 9.338, 22.132], [1.866, 8.58, 13.27], [3.479, 7.615, 18.984], [7.389, 2.218, 18.277], [0.715, 5.839, 22.125], [0.158, 5.108, 14.427], [9.652, 0.726, 16.542], [9.255, 9.31, 16.114], [3.377, 7.589, 21.02], [5.96, 5.84, 22.132], [6.117, 5.184, 15.062], [3.201, 3.976, 18.915], [8.624, 7.59, 21.033], [8.733, 4.241, 13.82], [7.21, 9.34, 20.547], [7.896, 8.078, 16.889], [4.494, 5.841, 20.732], [10.072, 4.093, 22.553], [7.881, 1.747, 16.415], [2.014, 7.592, 22.498], [3.179, 0.606, 18.998], [9.74, 5.842, 20.739], [9.43, 5.747, 18.429], [5.223, 9.042, 18.429], [3.789, 9.372, 17.168], [3.38, 4.09, 21.017], [5.891, 3.638, 17.883], [0.799, 0.098, 17.665], [1.967, 2.341, 20.534], [3.677, 1.946, 16.488], [2.014, 4.086, 22.491], [2.296, 5.898, 18.327], [3.382, 0.589, 21.017], [8.628, 4.091, 21.032], [10.073, 0.59, 22.552], [9.743, 2.342, 20.739], [0.719, 9.336, 22.124], [1.065, 7.466, 18.067], [8.63, 0.59, 21.029], [2.013, 0.587, 22.488], [3.854, 5.6, 16.876], [5.982, 5.42, 16.974], [1.964, 5.845, 20.538], [10.071, 7.587, 22.556], [7.216, 2.345, 20.545], [2.014, 2.165, 15.066], [9.405, 6.631, 14.527], [5.535, 0.373, 15.23], [9.512, 9.061, 13.44], [0.496, 2.506, 18.726], [3.243, 6.796, 14.683], [10.161, 0.973, 14.538], [8.114, 5.835, 16.917], [5.792, 1.023, 18.51]]}, "notes_on_the_results": {"known_limit": "Where our DFT code holds a lanthanide's 4f shell in the core, it uses pslibrary's PAW files with an added f projector. That projector was set by agreement with VASP, so a repeat in VASP isn't wholly independent. "}, "run_times": ["melt and quench of 2 cells with the learned potential PET-MAD, 64 runs (153 atoms): 2,595 to 5,361 s each on 4 vCPUs (AMD EPYC, Intel Xeon).", "r²SCAN relaxation in our DFT code, 128 runs (153 atoms): 208 to 2,687 s each on 16 vCPUs (AMD EPYC, Intel Xeon).", "HSE06 single point in our DFT code, 4 runs (153 atoms): 413 to 945 s each on 16 vCPUs (AMD EPYC, Intel Xeon)."]}